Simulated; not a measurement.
{"material": "amorphous Ba₀.₇Mg₀.₃O₁ on 4H-SiC", "family": "amorphous insulators on GaN and silicon carbide", "design": {"channel": "4H-SiC", "host": "Ba", "guest": "Mg", "share": 0.3, "nitrogen": 0}, "what": "one periodic stack of amorphous Ba₀.₇Mg₀.₃O₁ and 4H-SiC(0001), with two interfaces", "formula": "Ba32Mg14C120H24O58Si120", "method": "Quenched from the melt with the learned potential PET-MAD, and partly relaxed in r²SCAN with the channel's inner planes held. The barriers use this stack's line-up, HSE06 edges for the channel, and dielectric-dependent PBE0 edges for the vibrating glass. The channel is two mirrored halves, whose backs are capped with hydrogen and face each other across a gap.", "check_against_measurements": {"summary": "Barriers for holes were compared with 18 photoemission values from three groups, mostly of simple oxides on GaN. A change of insulator within one group's values was 0.63 eV off, against 1.03 eV for predicting no change, but among the metal oxides alone it was hardly better than predicting no change. Barriers for electrons failed the same check (1.6 eV off, no better than no change), and oxynitrides, the interface's own dipole and the other properties are unchecked.", "properties": {"barrier for holes": {"bar": "missed, with an error in a change of 0.63 eV, where 0.5 was allowed and predicting no change gives 1.03", "least_change_taken_as_resolved": "0.65 eV"}}, "failed": {"barrier for electrons": "an error in a change of 1.63 eV, against a bar of 0.50 and 1.60 for predicting no change"}}, "known_limit": "Against 12 measured cases on GaN and SiC, ten of this method's conduction edges were within about 0.8 eV, as often high as low. MgO's was about 3 eV too low, and that of an oxide of Al and Ti 1.5 eV too high. So a change in the barrier for electrons between insulators was no better than predicting none.", "caveats": ["By our own rule, a cell is partly crystallised if its cations' strongest Bragg peak is over half a perfect crystal's. Glassy ones have 0.15 to 0.4 of it, and some lie between.", "The hybrid's gaps of these glasses can miss those of real films by about 2 eV either way. Silica's is 9.9 eV against a measured 8.9 (Afanas'ev and Stesmans, 2000), and MgO's barriers on GaN are 2.3 eV for holes and 0.1 for electrons, against a measured 1.2 and 2.8 (Supardan and colleagues, 2019)."], "quench_ps": 13.8, "partly_crystallised": false, "strongest_bragg_peak_of_the_cations": 0.338, "barriers_ev": {"electrons": -0.11, "holes": 1.169}, "r2scan_gap_at_one_k_point_ev": 1.74, "largest_force_left_ev_angstrom": 0.258, "structure_from_learned_potential": {"lattice_angstrom": [[9.228, 5.328, 0.0], [-9.228, 5.328, 0.0], [0.0, 0.0, 51.7]], "sites_fractional": [["Si", 0.9993, 0.4993, 0.5324], ["Si", 0.1673, 0.8438, 0.5322], ["Si", 0.9969, 0.997, 0.5199], ["Si", 0.1626, 0.3284, 0.5312], ["Si", 0.3309, 0.6689, 0.5327], ["Si", 0.3352, 0.1667, 0.5224], ["Si", 0.4941, 0.5005, 0.5325], ["Si", 0.6664, 0.8305, 0.5318], ["Si", 0.5027, 0.0037, 0.5316], ["Si", 0.6664, 0.3347, 0.5313], ["Si", 0.83, 0.6653, 0.5307], ["Si", 0.8341, 0.1679, 0.5315], ["C", 0.1652, 0.6721, 0.52], ["C", 0.3348, 0.0001, 0.5174], ["C", 0.1667, 0.1651, 0.5167], ["C", 0.3291, 0.499, 0.5193], ["C", 0.5005, 0.8345, 0.5192], ["C", 0.4995, 0.3364, 0.5182], ["C", 0.6628, 0.6636, 0.5185], ["C", 0.8315, 0.0003, 0.5176], ["C", 0.6679, 0.169, 0.5187], ["C", 0.8328, 0.5, 0.5186], ["C", 0.9977, 0.8304, 0.5174], ["C", 0.9998, 0.333, 0.5185], ["Si", 0.1665, 0.6675, 0.4827], ["Si", 0.334, 0.9987, 0.4807], ["Si", 0.1671, 0.1677, 0.4795], ["Si", 0.3326, 0.501, 0.4824], ["Si", 0.4998, 0.8329, 0.4824], ["Si", 0.5011, 0.3349, 0.4809], ["Si", 0.6648, 0.6655, 0.482], ["Si", 0.8313, 0.9999, 0.4806], ["Si", 0.6676, 0.1676, 0.482], ["Si", 0.8333, 0.4994, 0.4821], ["Si", 0.9992, 0.8308, 0.4805], ["Si", 0.9999, 0.3344, 0.4821], ["C", 0.1667, 0.5, 0.4693], ["C", 0.3333, 0.8333, 0.4693], ["C", 0.1667, 1.0, 0.4693], ["C", 0.3333, 0.3333, 0.4693], ["C", 0.5, 0.6667, 0.4693], ["C", 0.5, 0.1667, 0.4693], ["C", 0.6667, 0.5, 0.4693], ["C", 0.8333, 0.8333, 0.4693], ["C", 0.6667, 1.0, 0.4693], ["C", 0.8333, 0.3333, 0.4693], ["C", 0.0, 0.6667, 0.4693], ["C", 0.0, 0.1667, 0.4693], ["Si", 0.1667, 0.5, 0.4327], ["Si", 0.3333, 0.8333, 0.4327], ["Si", 0.1667, 1.0, 0.4327], ["Si", 0.3333, 0.3333, 0.4327], ["Si", 0.5, 0.6667, 0.4327], ["Si", 0.5, 0.1667, 0.4327], ["Si", 0.6667, 0.5, 0.4327], ["Si", 0.8333, 0.8333, 0.4327], ["Si", 0.6667, 1.0, 0.4327], ["Si", 0.8333, 0.3333, 0.4327], ["Si", 0.0, 0.6667, 0.4327], ["Si", 0.0, 0.1667, 0.4327], ["C", 0.1667, 0.6667, 0.4205], ["C", 0.3333, 0.0, 0.4205], ["C", 0.1667, 0.1667, 0.4205], ["C", 0.3333, 0.5, 0.4205], ["C", 0.5, 0.8333, 0.4205], ["C", 0.5, 0.3333, 0.4205], ["C", 0.6667, 0.6667, 0.4205], ["C", 0.8333, 0.0, 0.4205], ["C", 0.6667, 0.1667, 0.4205], ["C", 0.8333, 0.5, 0.4205], ["C", 0.0, 0.8333, 0.4205], ["C", 0.0, 0.3333, 0.4205], ["Si", 0.1667, 0.6667, 0.3839], ["Si", 0.3333, 0.0, 0.3839], ["Si", 0.1667, 0.1667, 0.3839], ["Si", 0.3333, 0.5, 0.3839], ["Si", 0.5, 0.8333, 0.3839], ["Si", 0.5, 0.3333, 0.3839], ["Si", 0.6667, 0.6667, 0.3839], ["Si", 0.8333, 0.0, 0.3839], ["Si", 0.6667, 0.1667, 0.3839], ["Si", 0.8333, 0.5, 0.3839], ["Si", 0.0, 0.8333, 0.3839], ["Si", 0.0, 0.3333, 0.3839], ["C", 1.0, 0.5, 0.3719], ["C", 0.1667, 0.8333, 0.3719], ["C", 0.0, 0.0, 0.3719], ["C", 0.1667, 0.3333, 0.3719], ["C", 0.3333, 0.6667, 0.3719], ["C", 0.3333, 0.1667, 0.3719], ["C", 0.5, 0.5, 0.3719], ["C", 0.6667, 0.8333, 0.3719], ["C", 0.5, 1.0, 0.3719], ["C", 0.6667, 0.3333, 0.3719], ["C", 0.8333, 0.6667, 0.3719], ["C", 0.8333, 0.1667, 0.3719], ["Si", 1.0, 0.5, 0.3353], ["Si", 0.1667, 0.8333, 0.3353], ["Si", 0.0, 0.0, 0.3353], ["Si", 0.1667, 0.3333, 0.3353], ["Si", 0.3333, 0.6667, 0.3353], ["Si", 0.3333, 0.1667, 0.3353], ["Si", 0.5, 0.5, 0.3353], ["Si", 0.6667, 0.8333, 0.3353], ["Si", 0.5, 1.0, 0.3353], ["Si", 0.6667, 0.3333, 0.3353], ["Si", 0.8333, 0.6667, 0.3353], ["Si", 0.8333, 0.1667, 0.3353], ["C", 0.1667, 0.6667, 0.3231], ["C", 0.3333, 0.0, 0.3231], ["C", 0.1667, 0.1667, 0.3231], ["C", 0.3333, 0.5, 0.3231], ["C", 0.5, 0.8333, 0.3231], ["C", 0.5, 0.3333, 0.3231], ["C", 0.6667, 0.6667, 0.3231], ["C", 0.8333, 0.0, 0.3231], ["C", 0.6667, 0.1667, 0.3231], ["C", 0.8333, 0.5, 0.3231], ["C", 0.0, 0.8333, 0.3231], ["C", 0.0, 0.3333, 0.3231], ["H", 0.1667, 0.6667, 0.3024], ["H", 0.3333, 0.0, 0.3024], ["H", 0.1667, 0.1667, 0.3024], ["H", 0.3333, 0.5, 0.3024], ["H", 0.5, 0.8333, 0.3024], ["H", 0.5, 0.3333, 0.3024], ["H", 0.6667, 0.6667, 0.3024], ["H", 0.8333, 0.0, 0.3024], ["H", 0.6667, 0.1667, 0.3024], ["H", 0.8333, 0.5, 0.3024], ["H", 0.0, 0.8333, 0.3024], ["H", 0.0, 0.3333, 0.3024], ["Si", 0.9992, 0.5026, 0.0052], ["Si", 0.1678, 0.8387, 0.9983], ["Si", 0.9961, 0.9989, 0.9992], ["Si", 0.1699, 0.3336, 0.9997], ["Si", 0.3288, 0.6624, 0.0004], ["Si", 0.3347, 0.1691, 0.9998], ["Si", 0.4996, 0.4994, 0.999], ["Si", 0.6587, 0.8253, 0.9983], ["Si", 0.5021, 0.0032, 0.9998], ["Si", 0.6692, 0.3364, 0.9994], ["Si", 0.8369, 0.6693, 0.998], ["Si", 0.8339, 0.1708, 0.9985], ["C", 0.1669, 0.6718, 0.0122], ["C", 0.334, 0.0018, 0.0118], ["C", 0.166, 0.1662, 0.0119], ["C", 0.3334, 0.4999, 0.0125], ["C", 0.4963, 0.8321, 0.0117], ["C", 0.5008, 0.3341, 0.0119], ["C", 0.6675, 0.6653, 0.0115], ["C", 0.8282, 0.999, 0.0107], ["C", 0.6682, 0.1689, 0.0119], ["C", 0.8322, 0.5017, 0.0127], ["C", 0.0017, 0.835, 0.0116], ["C", 0.0023, 0.3346, 0.0123], ["Si", 0.1671, 0.6684, 0.0491], ["Si", 0.3332, 0.0004, 0.0484], ["Si", 0.1668, 0.1665, 0.0484], ["Si", 0.3339, 0.5, 0.0487], ["Si", 0.4998, 0.8332, 0.0483], ["Si", 0.5, 0.3334, 0.0484], ["Si", 0.6671, 0.6667, 0.048], ["Si", 0.8318, 0.9993, 0.0478], ["Si", 0.6668, 0.1667, 0.0484], ["Si", 0.8325, 0.5004, 0.0492], ["Si", 0.0004, 0.8338, 0.0481], ["Si", 0.0003, 0.3328, 0.0491], ["C", 0.1667, 0.5, 0.0608], ["C", 0.3333, 0.8333, 0.0608], ["C", 0.1667, 1.0, 0.0608], ["C", 0.3333, 0.3333, 0.0608], ["C", 0.5, 0.6667, 0.0608], ["C", 0.5, 0.1667, 0.0608], ["C", 0.6667, 0.5, 0.0608], ["C", 0.8333, 0.8333, 0.0608], ["C", 0.6667, 1.0, 0.0608], ["C", 0.8333, 0.3333, 0.0608], ["C", 0.0, 0.6667, 0.0608], ["C", 0.0, 0.1667, 0.0608], ["Si", 0.1667, 0.5, 0.0974], ["Si", 0.3333, 0.8333, 0.0974], ["Si", 0.1667, 1.0, 0.0974], ["Si", 0.3333, 0.3333, 0.0974], ["Si", 0.5, 0.6667, 0.0974], ["Si", 0.5, 0.1667, 0.0974], ["Si", 0.6667, 0.5, 0.0974], ["Si", 0.8333, 0.8333, 0.0974], ["Si", 0.6667, 1.0, 0.0974], ["Si", 0.8333, 0.3333, 0.0974], ["Si", 0.0, 0.6667, 0.0974], ["Si", 0.0, 0.1667, 0.0974], ["C", 0.1667, 0.6667, 0.1096], ["C", 0.3333, 0.0, 0.1096], ["C", 0.1667, 0.1667, 0.1096], ["C", 0.3333, 0.5, 0.1096], ["C", 0.5, 0.8333, 0.1096], ["C", 0.5, 0.3333, 0.1096], ["C", 0.6667, 0.6667, 0.1096], ["C", 0.8333, 0.0, 0.1096], ["C", 0.6667, 0.1667, 0.1096], ["C", 0.8333, 0.5, 0.1096], ["C", 0.0, 0.8333, 0.1096], ["C", 0.0, 0.3333, 0.1096], ["Si", 0.1667, 0.6667, 0.1461], ["Si", 0.3333, 0.0, 0.1461], ["Si", 0.1667, 0.1667, 0.1461], ["Si", 0.3333, 0.5, 0.1461], ["Si", 0.5, 0.8333, 0.1461], ["Si", 0.5, 0.3333, 0.1461], ["Si", 0.6667, 0.6667, 0.1461], ["Si", 0.8333, 0.0, 0.1461], ["Si", 0.6667, 0.1667, 0.1461], ["Si", 0.8333, 0.5, 0.1461], ["Si", 0.0, 0.8333, 0.1461], ["Si", 0.0, 0.3333, 0.1461], ["C", 1.0, 0.5, 0.1582], ["C", 0.1667, 0.8333, 0.1582], ["C", 0.0, 0.0, 0.1582], ["C", 0.1667, 0.3333, 0.1582], ["C", 0.3333, 0.6667, 0.1582], ["C", 0.3333, 0.1667, 0.1582], ["C", 0.5, 0.5, 0.1582], ["C", 0.6667, 0.8333, 0.1582], ["C", 0.5, 1.0, 0.1582], ["C", 0.6667, 0.3333, 0.1582], ["C", 0.8333, 0.6667, 0.1582], ["C", 0.8333, 0.1667, 0.1582], ["Si", 1.0, 0.5, 0.1948], ["Si", 0.1667, 0.8333, 0.1948], ["Si", 0.0, 0.0, 0.1948], ["Si", 0.1667, 0.3333, 0.1948], ["Si", 0.3333, 0.6667, 0.1948], ["Si", 0.3333, 0.1667, 0.1948], ["Si", 0.5, 0.5, 0.1948], ["Si", 0.6667, 0.8333, 0.1948], ["Si", 0.5, 1.0, 0.1948], ["Si", 0.6667, 0.3333, 0.1948], ["Si", 0.8333, 0.6667, 0.1948], ["Si", 0.8333, 0.1667, 0.1948], ["C", 0.1667, 0.6667, 0.207], ["C", 0.3333, 0.0, 0.207], ["C", 0.1667, 0.1667, 0.207], ["C", 0.3333, 0.5, 0.207], ["C", 0.5, 0.8333, 0.207], ["C", 0.5, 0.3333, 0.207], ["C", 0.6667, 0.6667, 0.207], ["C", 0.8333, 0.0, 0.207], ["C", 0.6667, 0.1667, 0.207], ["C", 0.8333, 0.5, 0.207], ["C", 0.0, 0.8333, 0.207], ["C", 0.0, 0.3333, 0.207], ["H", 0.1667, 0.6667, 0.2277], ["H", 0.3333, 0.0, 0.2277], ["H", 0.1667, 0.1667, 0.2277], ["H", 0.3333, 0.5, 0.2277], ["H", 0.5, 0.8333, 0.2277], ["H", 0.5, 0.3333, 0.2277], ["H", 0.6667, 0.6667, 0.2277], ["H", 0.8333, 0.0, 0.2277], ["H", 0.6667, 0.1667, 0.2277], ["H", 0.8333, 0.5, 0.2277], ["H", 0.0, 0.8333, 0.2277], ["H", 0.0, 0.3333, 0.2277], ["O", 0.6432, 0.835, 0.6857], ["O", 0.419, 0.4918, 0.9189], ["Ba", 0.9665, 0.1036, 0.793], ["Ba", 0.3887, 0.1489, 0.5924], ["O", 0.0288, 0.4553, 0.6252], ["Ba", 0.6556, 0.7584, 0.7853], ["O", 0.1721, 0.3372, 0.9682], ["O", 0.5276, 0.4912, 0.8492], ["O", 0.5678, 0.9742, 0.8382], ["O", 0.6613, 0.9955, 0.7763], ["O", 0.7198, 0.4121, 0.7519], ["Mg", 0.1518, 0.6239, 0.6461], ["O", 0.7529, 0.2799, 0.8471], ["O", 0.8346, 0.1517, 0.5623], ["Ba", 0.8163, 0.4523, 0.6595], ["O", 0.8488, 0.1947, 0.9675], ["O", 0.688, 0.8399, 0.5624], ["O", 0.9012, 0.1929, 0.6954], ["O", 0.8371, 0.6752, 0.5619], ["O", 0.8837, 0.9028, 0.6237], ["Ba", 0.0982, 0.8039, 0.6942], ["Ba", 0.3641, 0.2745, 0.8839], ["O", 0.1706, 0.1371, 0.9204], ["Ba", 0.7999, 0.3238, 0.7955], ["Ba", 0.6867, 0.5272, 0.9314], ["Mg", 0.3119, 0.323, 0.9444], ["O", 0.5237, 0.2236, 0.9151], ["O", 0.1414, 0.8161, 0.6409], ["Ba", 0.2512, 0.32, 0.7435], ["O", 0.0797, 0.0268, 0.6773], ["Ba", 0.9356, 0.4071, 0.7246], ["O", 0.7839, 0.716, 0.8896], ["Mg", 0.7686, 0.0968, 0.8525], ["O", 0.5016, 0.0098, 0.968], ["O", 0.6538, 0.3429, 0.5625], ["Ba", 0.2088, 0.6058, 0.7837], ["Ba", 0.7818, 0.5403, 0.8526], ["Mg", 0.0726, 0.974, 0.6406], ["O", 0.0352, 0.3389, 0.7679], ["Mg", 0.518, 0.1824, 0.9509], ["Ba", 0.5453, 0.6937, 0.8793], ["O", 0.7503, 0.0136, 0.8879], ["Ba", 0.7986, 0.9907, 0.9369], ["Ba", 0.5222, 0.8589, 0.5944], ["O", 0.7234, 0.5021, 0.615], ["O", 0.8199, 0.6546, 0.6835], ["Ba", 0.2419, 0.4589, 0.5964], ["Mg", 0.3523, 0.8332, 0.9519], ["Ba", 0.5009, 0.0017, 0.8914], ["Mg", 0.8544, 0.6089, 0.7669], ["Mg", 0.3075, 0.0457, 0.8132], ["Mg", 0.4575, 0.6452, 0.9457], ["Ba", 0.7989, 0.2936, 0.5964], ["Ba", 0.3804, 0.6839, 0.6937], ["Ba", 0.3679, 0.1859, 0.681], ["O", 0.0476, 0.645, 0.7538], ["Ba", 0.5493, 0.1423, 0.7407], ["O", 0.9951, 0.9961, 0.9682], ["Ba", 0.9694, 0.9753, 0.8778], ["O", 0.3083, 0.6516, 0.9688], ["Mg", 0.3546, 0.9002, 0.6449], ["O", 0.3126, 0.1182, 0.7296], ["O", 0.215, 0.1314, 0.7929], ["O", 0.1548, 0.2852, 0.5611], ["O", 0.3582, 0.0982, 0.85], ["O", 0.8474, 0.6628, 0.9675], ["Mg", 0.5147, 0.9742, 0.8011], ["O", 0.3374, 0.1711, 0.9674], ["Ba", 0.9588, 0.0064, 0.5812], ["O", 0.6393, 0.2935, 0.6952], ["O", 0.3302, 0.6684, 0.5639], ["Mg", 0.5527, 0.1529, 0.8391], ["O", 0.4362, 0.7937, 0.9221], ["O", 0.843, 0.7808, 0.7539], ["O", 0.4839, 0.492, 0.9677], ["O", 0.1848, 0.8502, 0.9661], ["O", 0.4213, 0.5509, 0.7692], ["O", 0.3031, 0.8787, 0.7945], ["Mg", 0.1567, 0.014, 0.9495], ["O", 0.1985, 0.1562, 0.6214], ["Ba", 0.1064, 0.2889, 0.6652], ["Ba", 0.0385, 0.4333, 0.947], ["O", 0.3573, 0.7142, 0.6375], ["O", 0.345, 0.4184, 0.6972], ["O", 0.6313, 0.8014, 0.9673], ["O", 0.7872, 0.5633, 0.8032], ["Ba", 0.4734, 0.3869, 0.8039], ["Ba", 0.6564, 0.0706, 0.6709], ["Ba", 0.8684, 0.9495, 0.7101], ["O", 0.995, 0.4888, 0.5635], ["O", 0.0934, 0.5634, 0.6818], ["O", 0.5121, 0.0621, 0.6255], ["O", 0.4923, 0.49, 0.5639], ["Ba", 0.6312, 0.5258, 0.7171], ["O", 0.6743, 0.342, 0.9683], ["Mg", 0.6701, 0.5193, 0.58], ["O", 0.1653, 0.8879, 0.5621], ["Ba", 0.6897, 0.7066, 0.6465], ["Ba", 0.0229, 0.6873, 0.5955], ["Ba", 0.1483, 0.9193, 0.7607], ["O", 0.4931, 0.0158, 0.5623], ["O", 0.5242, 0.1701, 0.8021], ["O", 0.9206, 0.0716, 0.838], ["O", 0.3849, 0.9344, 0.6825]]}, "structure_after_r2scan": {"lattice_angstrom": [[9.228, 5.328, 0.0], [-9.228, 5.328, 0.0], [0.0, 0.0, 51.7]], "sites_fractional": [["Si", 0.9991, 0.4982, 0.5323], ["Si", 0.1674, 0.8426, 0.5322], ["Si", 0.9973, 0.9966, 0.5205], ["Si", 0.1631, 0.3281, 0.5312], ["Si", 0.3313, 0.6674, 0.5329], ["Si", 0.3351, 0.1655, 0.5224], ["Si", 0.4964, 0.5, 0.5324], ["Si", 0.6693, 0.8299, 0.5316], ["Si", 0.5029, 0.0023, 0.5317], ["Si", 0.6675, 0.3325, 0.5312], ["Si", 0.8311, 0.6641, 0.5308], ["Si", 0.8348, 0.1656, 0.5315], ["C", 0.1658, 0.6711, 0.5201], ["C", 0.3352, 0.9993, 0.5175], ["C", 0.1668, 0.1647, 0.5164], ["C", 0.3302, 0.4983, 0.5195], ["C", 0.5014, 0.8334, 0.5195], ["C", 0.5, 0.3348, 0.5183], ["C", 0.6642, 0.6629, 0.5184], ["C", 0.8321, 0.9992, 0.5172], ["C", 0.6685, 0.1672, 0.5187], ["C", 0.833, 0.4988, 0.5184], ["C", 0.9982, 0.8303, 0.5173], ["C", 0.0002, 0.3322, 0.5185], ["Si", 0.1666, 0.6674, 0.4828], ["Si", 0.3341, 0.9987, 0.4808], ["Si", 0.167, 0.1675, 0.4795], ["Si", 0.3328, 0.5009, 0.4825], ["Si", 0.5002, 0.8328, 0.4826], ["Si", 0.5011, 0.3345, 0.481], ["Si", 0.665, 0.6652, 0.4821], ["Si", 0.8316, 0.9996, 0.4806], ["Si", 0.6679, 0.1673, 0.4822], ["Si", 0.8332, 0.4991, 0.4821], ["Si", 0.999, 0.8308, 0.4805], ["Si", 0.0001, 0.3343, 0.4822], ["C", 0.1667, 0.5, 0.4693], ["C", 0.3333, 0.8333, 0.4693], ["C", 0.1667, 1.0, 0.4693], ["C", 0.3333, 0.3333, 0.4693], ["C", 0.5, 0.6667, 0.4693], ["C", 0.5, 0.1667, 0.4693], ["C", 0.6667, 0.5, 0.4693], ["C", 0.8333, 0.8333, 0.4693], ["C", 0.6667, 1.0, 0.4693], ["C", 0.8333, 0.3333, 0.4693], ["C", 0.0, 0.6667, 0.4693], ["C", 0.0, 0.1667, 0.4693], ["Si", 0.1667, 0.5, 0.4327], ["Si", 0.3333, 0.8333, 0.4327], ["Si", 0.1667, 1.0, 0.4327], ["Si", 0.3333, 0.3333, 0.4327], ["Si", 0.5, 0.6667, 0.4327], ["Si", 0.5, 0.1667, 0.4327], ["Si", 0.6667, 0.5, 0.4327], ["Si", 0.8333, 0.8333, 0.4327], ["Si", 0.6667, 1.0, 0.4327], ["Si", 0.8333, 0.3333, 0.4327], ["Si", 0.0, 0.6667, 0.4327], ["Si", 0.0, 0.1667, 0.4327], ["C", 0.1667, 0.6667, 0.4205], ["C", 0.3333, 0.0, 0.4205], ["C", 0.1667, 0.1667, 0.4205], ["C", 0.3333, 0.5, 0.4205], ["C", 0.5, 0.8333, 0.4205], ["C", 0.5, 0.3333, 0.4205], ["C", 0.6667, 0.6667, 0.4205], ["C", 0.8333, 0.0, 0.4205], ["C", 0.6667, 0.1667, 0.4205], ["C", 0.8333, 0.5, 0.4205], ["C", 0.0, 0.8333, 0.4205], ["C", 0.0, 0.3333, 0.4205], ["Si", 0.1667, 0.6667, 0.3839], ["Si", 0.3333, 0.0, 0.3839], ["Si", 0.1667, 0.1667, 0.3839], ["Si", 0.3333, 0.5, 0.3839], ["Si", 0.5, 0.8333, 0.3839], ["Si", 0.5, 0.3333, 0.3839], ["Si", 0.6667, 0.6667, 0.3839], ["Si", 0.8333, 0.0, 0.3839], ["Si", 0.6667, 0.1667, 0.3839], ["Si", 0.8333, 0.5, 0.3839], ["Si", 0.0, 0.8333, 0.3839], ["Si", 0.0, 0.3333, 0.3839], ["C", 1.0, 0.5, 0.3719], ["C", 0.1667, 0.8333, 0.3719], ["C", 0.0, 0.0, 0.3719], ["C", 0.1667, 0.3333, 0.3719], ["C", 0.3333, 0.6667, 0.3719], ["C", 0.3333, 0.1667, 0.3719], ["C", 0.5, 0.5, 0.3719], ["C", 0.6667, 0.8333, 0.3719], ["C", 0.5, 1.0, 0.3719], ["C", 0.6667, 0.3333, 0.3719], ["C", 0.8333, 0.6667, 0.3719], ["C", 0.8333, 0.1667, 0.3719], ["Si", 1.0, 0.5, 0.3353], ["Si", 0.1667, 0.8333, 0.3353], ["Si", 0.0, 0.0, 0.3353], ["Si", 0.1667, 0.3333, 0.3353], ["Si", 0.3333, 0.6667, 0.3353], ["Si", 0.3333, 0.1667, 0.3353], ["Si", 0.5, 0.5, 0.3353], ["Si", 0.6667, 0.8333, 0.3353], ["Si", 0.5, 1.0, 0.3353], ["Si", 0.6667, 0.3333, 0.3353], ["Si", 0.8333, 0.6667, 0.3353], ["Si", 0.8333, 0.1667, 0.3353], ["C", 0.1667, 0.6667, 0.3231], ["C", 0.3333, 0.0, 0.3231], ["C", 0.1667, 0.1667, 0.3231], ["C", 0.3333, 0.5, 0.3231], ["C", 0.5, 0.8333, 0.3231], ["C", 0.5, 0.3333, 0.3231], ["C", 0.6667, 0.6667, 0.3231], ["C", 0.8333, 0.0, 0.3231], ["C", 0.6667, 0.1667, 0.3231], ["C", 0.8333, 0.5, 0.3231], ["C", 0.0, 0.8333, 0.3231], ["C", 0.0, 0.3333, 0.3231], ["H", 0.1667, 0.6667, 0.3024], ["H", 0.3333, 0.0, 0.3024], ["H", 0.1667, 0.1667, 0.3024], ["H", 0.3333, 0.5, 0.3024], ["H", 0.5, 0.8333, 0.3024], ["H", 0.5, 0.3333, 0.3024], ["H", 0.6667, 0.6667, 0.3024], ["H", 0.8333, 0.0, 0.3024], ["H", 0.6667, 0.1667, 0.3024], ["H", 0.8333, 0.5, 0.3024], ["H", 0.0, 0.8333, 0.3024], ["H", 0.0, 0.3333, 0.3024], ["Si", 0.9987, 0.5013, 0.0082], ["Si", 0.1677, 0.8385, 0.9981], ["Si", 0.9976, 0.998, 0.9994], ["Si", 0.1691, 0.3335, 0.9988], ["Si", 0.3298, 0.662, 0.0], ["Si", 0.3351, 0.1691, 1.0], ["Si", 0.4995, 0.4982, 0.999], ["Si", 0.6572, 0.8232, 0.9989], ["Si", 0.5003, 0.0016, 0.9998], ["Si", 0.6707, 0.3351, 0.9997], ["Si", 0.8362, 0.6698, 0.9983], ["Si", 0.8282, 0.1614, 0.9991], ["C", 0.1665, 0.6699, 0.0117], ["C", 0.3332, 0.0012, 0.0119], ["C", 0.1662, 0.1672, 0.0116], ["C", 0.3326, 0.4986, 0.0121], ["C", 0.4956, 0.8318, 0.0119], ["C", 0.5023, 0.3338, 0.0118], ["C", 0.6666, 0.6637, 0.0117], ["C", 0.8284, 0.9953, 0.0111], ["C", 0.6669, 0.1668, 0.0122], ["C", 0.8327, 0.5016, 0.0128], ["C", 0.0017, 0.8341, 0.0117], ["C", 0.9993, 0.3319, 0.0112], ["Si", 0.1673, 0.6686, 0.0493], ["Si", 0.3328, 0.0003, 0.0483], ["Si", 0.1672, 0.1669, 0.0482], ["Si", 0.334, 0.4996, 0.0484], ["Si", 0.4995, 0.8329, 0.0483], ["Si", 0.5002, 0.3331, 0.0483], ["Si", 0.6669, 0.6664, 0.0481], ["Si", 0.8314, 0.9982, 0.0479], ["Si", 0.6659, 0.1658, 0.0484], ["Si", 0.8321, 0.5004, 0.0495], ["Si", 0.0005, 0.8339, 0.0481], ["Si", 0.9998, 0.3322, 0.0492], ["C", 0.1667, 0.5, 0.0608], ["C", 0.3333, 0.8333, 0.0608], ["C", 0.1667, 1.0, 0.0608], ["C", 0.3333, 0.3333, 0.0608], ["C", 0.5, 0.6667, 0.0608], ["C", 0.5, 0.1667, 0.0608], ["C", 0.6667, 0.5, 0.0608], ["C", 0.8333, 0.8333, 0.0608], ["C", 0.6667, 1.0, 0.0608], ["C", 0.8333, 0.3333, 0.0608], ["C", 0.0, 0.6667, 0.0608], ["C", 0.0, 0.1667, 0.0608], ["Si", 0.1667, 0.5, 0.0974], ["Si", 0.3333, 0.8333, 0.0974], ["Si", 0.1667, 1.0, 0.0974], ["Si", 0.3333, 0.3333, 0.0974], ["Si", 0.5, 0.6667, 0.0974], ["Si", 0.5, 0.1667, 0.0974], ["Si", 0.6667, 0.5, 0.0974], ["Si", 0.8333, 0.8333, 0.0974], ["Si", 0.6667, 1.0, 0.0974], ["Si", 0.8333, 0.3333, 0.0974], ["Si", 0.0, 0.6667, 0.0974], ["Si", 0.0, 0.1667, 0.0974], ["C", 0.1667, 0.6667, 0.1096], ["C", 0.3333, 0.0, 0.1096], ["C", 0.1667, 0.1667, 0.1096], ["C", 0.3333, 0.5, 0.1096], ["C", 0.5, 0.8333, 0.1096], ["C", 0.5, 0.3333, 0.1096], ["C", 0.6667, 0.6667, 0.1096], ["C", 0.8333, 0.0, 0.1096], ["C", 0.6667, 0.1667, 0.1096], ["C", 0.8333, 0.5, 0.1096], ["C", 0.0, 0.8333, 0.1096], ["C", 0.0, 0.3333, 0.1096], ["Si", 0.1667, 0.6667, 0.1461], ["Si", 0.3333, 0.0, 0.1461], ["Si", 0.1667, 0.1667, 0.1461], ["Si", 0.3333, 0.5, 0.1461], ["Si", 0.5, 0.8333, 0.1461], ["Si", 0.5, 0.3333, 0.1461], ["Si", 0.6667, 0.6667, 0.1461], ["Si", 0.8333, 0.0, 0.1461], ["Si", 0.6667, 0.1667, 0.1461], ["Si", 0.8333, 0.5, 0.1461], ["Si", 0.0, 0.8333, 0.1461], ["Si", 0.0, 0.3333, 0.1461], ["C", 1.0, 0.5, 0.1582], ["C", 0.1667, 0.8333, 0.1582], ["C", 0.0, 0.0, 0.1582], ["C", 0.1667, 0.3333, 0.1582], ["C", 0.3333, 0.6667, 0.1582], ["C", 0.3333, 0.1667, 0.1582], ["C", 0.5, 0.5, 0.1582], ["C", 0.6667, 0.8333, 0.1582], ["C", 0.5, 1.0, 0.1582], ["C", 0.6667, 0.3333, 0.1582], ["C", 0.8333, 0.6667, 0.1582], ["C", 0.8333, 0.1667, 0.1582], ["Si", 1.0, 0.5, 0.1948], ["Si", 0.1667, 0.8333, 0.1948], ["Si", 0.0, 0.0, 0.1948], ["Si", 0.1667, 0.3333, 0.1948], ["Si", 0.3333, 0.6667, 0.1948], ["Si", 0.3333, 0.1667, 0.1948], ["Si", 0.5, 0.5, 0.1948], ["Si", 0.6667, 0.8333, 0.1948], ["Si", 0.5, 1.0, 0.1948], ["Si", 0.6667, 0.3333, 0.1948], ["Si", 0.8333, 0.6667, 0.1948], ["Si", 0.8333, 0.1667, 0.1948], ["C", 0.1667, 0.6667, 0.207], ["C", 0.3333, 0.0, 0.207], ["C", 0.1667, 0.1667, 0.207], ["C", 0.3333, 0.5, 0.207], ["C", 0.5, 0.8333, 0.207], ["C", 0.5, 0.3333, 0.207], ["C", 0.6667, 0.6667, 0.207], ["C", 0.8333, 0.0, 0.207], ["C", 0.6667, 0.1667, 0.207], ["C", 0.8333, 0.5, 0.207], ["C", 0.0, 0.8333, 0.207], ["C", 0.0, 0.3333, 0.207], ["H", 0.1667, 0.6667, 0.2277], ["H", 0.3333, 0.0, 0.2277], ["H", 0.1667, 0.1667, 0.2277], ["H", 0.3333, 0.5, 0.2277], ["H", 0.5, 0.8333, 0.2277], ["H", 0.5, 0.3333, 0.2277], ["H", 0.6667, 0.6667, 0.2277], ["H", 0.8333, 0.0, 0.2277], ["H", 0.6667, 0.1667, 0.2277], ["H", 0.8333, 0.5, 0.2277], ["H", 0.0, 0.8333, 0.2277], ["H", 0.0, 0.3333, 0.2277], ["O", 0.6742, 0.8314, 0.6848], ["O", 0.4263, 0.4945, 0.9184], ["Ba", 0.002, 0.1282, 0.7995], ["Ba", 0.4136, 0.1497, 0.5953], ["O", 0.0491, 0.453, 0.6244], ["Ba", 0.7059, 0.7547, 0.7816], ["O", 0.1663, 0.3367, 0.9672], ["O", 0.5485, 0.5055, 0.8483], ["O", 0.6398, 0.0335, 0.8441], ["O", 0.709, 0.9944, 0.7819], ["O", 0.7787, 0.4226, 0.7545], ["Mg", 0.1803, 0.6178, 0.6454], ["O", 0.7987, 0.3468, 0.8517], ["O", 0.8356, 0.1446, 0.5622], ["Ba", 0.8413, 0.4434, 0.6591], ["O", 0.8341, 0.1686, 0.9679], ["O", 0.6963, 0.838, 0.5621], ["O", 0.9463, 0.1869, 0.6975], ["O", 0.8407, 0.6723, 0.5619], ["O", 0.9231, 0.87, 0.6222], ["Ba", 0.1237, 0.7824, 0.6966], ["Ba", 0.3806, 0.2853, 0.8836], ["O", 0.1836, 0.1394, 0.9205], ["Ba", 0.8631, 0.3724, 0.8004], ["Ba", 0.6894, 0.5285, 0.9315], ["Mg", 0.3153, 0.3261, 0.9448], ["O", 0.5382, 0.2391, 0.9164], ["O", 0.1806, 0.8119, 0.6399], ["Ba", 0.2738, 0.3172, 0.7414], ["O", 0.1262, 0.0201, 0.6774], ["Ba", 0.9712, 0.4004, 0.7247], ["O", 0.787, 0.752, 0.8925], ["Mg", 0.8343, 0.18, 0.8599], ["O", 0.4987, 0.009, 0.9681], ["O", 0.6559, 0.3376, 0.5625], ["Ba", 0.2739, 0.6278, 0.7799], ["Ba", 0.8135, 0.594, 0.8518], ["Mg", 0.1096, 0.9631, 0.6407], ["O", 0.0786, 0.3587, 0.7726], ["Mg", 0.5218, 0.1856, 0.9519], ["Ba", 0.5401, 0.6927, 0.8798], ["O", 0.816, 0.1068, 0.896], ["Ba", 0.802, 0.9617, 0.9369], ["Ba", 0.5316, 0.8565, 0.5931], ["O", 0.7274, 0.4904, 0.6148], ["O", 0.8457, 0.6433, 0.6828], ["Ba", 0.2635, 0.4555, 0.5961], ["Mg", 0.3549, 0.8321, 0.9512], ["Ba", 0.5387, 0.0291, 0.8931], ["Mg", 0.9149, 0.6252, 0.7645], ["Mg", 0.3498, 0.0452, 0.8179], ["Mg", 0.4569, 0.6425, 0.9461], ["Ba", 0.8149, 0.2935, 0.5959], ["Ba", 0.413, 0.6727, 0.6928], ["Ba", 0.4064, 0.1701, 0.6859], ["O", 0.1094, 0.6668, 0.7502], ["Ba", 0.6017, 0.1523, 0.7492], ["O", 0.0015, 0.9964, 0.9684], ["Ba", 0.9941, 0.0169, 0.8813], ["O", 0.3111, 0.6539, 0.9686], ["Mg", 0.3892, 0.8916, 0.6465], ["O", 0.3702, 0.1428, 0.7358], ["O", 0.2429, 0.1223, 0.7992], ["O", 0.1564, 0.2836, 0.561], ["O", 0.4063, 0.1143, 0.8533], ["O", 0.8458, 0.6638, 0.9677], ["Mg", 0.5759, 0.996, 0.8073], ["O", 0.341, 0.1738, 0.9677], ["Ba", 0.9746, 0.9992, 0.5814], ["O", 0.6873, 0.2882, 0.6987], ["O", 0.3307, 0.6653, 0.5641], ["Mg", 0.6058, 0.1995, 0.8419], ["O", 0.4506, 0.7992, 0.9217], ["O", 0.8882, 0.7781, 0.7488], ["O", 0.4834, 0.4884, 0.9677], ["O", 0.187, 0.8514, 0.9662], ["O", 0.4661, 0.5445, 0.7649], ["O", 0.361, 0.89, 0.799], ["Mg", 0.1638, 0.0158, 0.9499], ["O", 0.2128, 0.1528, 0.6211], ["Ba", 0.1455, 0.2798, 0.6649], ["Ba", 0.9866, 0.3771, 0.9438], ["O", 0.389, 0.7021, 0.6387], ["O", 0.3747, 0.4046, 0.6965], ["O", 0.627, 0.7956, 0.9682], ["O", 0.8638, 0.6177, 0.802], ["Ba", 0.4751, 0.3769, 0.804], ["Ba", 0.6917, 0.0699, 0.6739], ["Ba", 0.9063, 0.9349, 0.7078], ["O", 0.9934, 0.4877, 0.5632], ["O", 0.1212, 0.5541, 0.6811], ["O", 0.5435, 0.0593, 0.6276], ["O", 0.4981, 0.4905, 0.5639], ["Ba", 0.6649, 0.514, 0.719], ["O", 0.6863, 0.3429, 0.9685], ["Mg", 0.6766, 0.5142, 0.5796], ["O", 0.1649, 0.8875, 0.5621], ["Ba", 0.7108, 0.6956, 0.6457], ["Ba", 0.0303, 0.6865, 0.5962], ["Ba", 0.1935, 0.9346, 0.7644], ["O", 0.4919, 0.0121, 0.5624], ["O", 0.5749, 0.193, 0.8043], ["O", 0.9926, 0.1668, 0.8447], ["O", 0.4131, 0.9214, 0.6842]]}, "definitions": "The barrier for holes is the channel's valence edge less the insulator's, and that for electrons is the insulator's conduction edge less the channel's. By our own rule, the glass's valence edge passes over one filled level for every 20 anions, which in oxides usually puts it 0.2 to 0.7 eV under the highest, and with nitrogen can put it further. Its conduction edge passes over up to as many empty levels that are spread over fewer than ten atoms.", "run_times": ["r²SCAN and HSE06 on the channel's crystal (8 atoms): 8 s on 16 vCPUs (Intel Xeon).", "melt, quench and vibrations of the glass with PET-MAD, 6 runs (100 atoms): 1,374 to 1,744 s each on 4 vCPUs (AMD EPYC).", "r²SCAN relaxation of the glass in the DFT code, 6 runs (100 atoms): 311 to 1,390 s each on 16 vCPUs (AMD EPYC, Intel Xeon).", "levels of the glass in the DFT code, once with HSE06 and twice with dielectric-dependent PBE0, 6 runs (100 atoms): 330 to 751 s each on 16 vCPUs (AMD EPYC, Intel Xeon).", "melt and quench of the insulator on the channel with PET-MAD, 10 runs (272 atoms): 622 to 1,940 s each on 16 vCPUs (AMD EPYC, Intel Xeon).", "r²SCAN relaxation of the stack in the DFT code, 10 runs (368 atoms): 231 to 931 s each on 16 vCPUs (AMD EPYC, Intel Xeon)."]}